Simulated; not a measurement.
{"title": "Diffusion of Y through MoP, by Mo vacancies", "series": ["Guests in MoP, on the Mo site", "Y in conducting borides, oxides and phosphides, on a metal's site"], "method": "Plane-wave PAW DFT in our DFT code, in a neutral periodic cell of the ideal crystal, of fixed size, at 0 K, with no zero-point energy or spin–orbit coupling. The learned potential PET-OMat-S 1.0 proposed starting structures, and gives none of the values. r²SCAN relaxed them with quicker settings: a 2×2×2 k-mesh, a smearing of 0.2 eV, coarser grids, larger cores for a host's late metals, and plane waves that fade out around 390 eV. r²SCAN's energies are single points at those structures, on a 5×5×5 mesh (interpolated from a coarser one) with that cutoff at 450 eV and a search for lower electronic and magnetic states, and are extrapolated from a smearing of 0.1 eV to none. PBEsol, RPBE and optB86b-vdW gave single points on the coarse mesh, with spin only where r²SCAN has moments and with those structures stretched to each one's own lattice, and take r²SCAN's correction for the mesh.", "search": "The potential found 9 forms and tried 36 paths between them. r²SCAN then made 9 relaxations, screened the saddles that could matter by single points, and made 5 climbing-image elastic bands, from bent starts. No saddle's vibrations were calculated. The search allows one vacancy, within 5.8 Å of the guest, and at most one host atom on a wrong site, so it leaves out clusters of vacancies. This is diffusion through the perfect lattice, while in a real film grain boundaries are often much faster.", "definitions": "The migration barrier is the highest saddle of the lowest path found on which the guest can travel without end, over the defect's lowest form. The pair has to travel as a whole, so the vacancy must also get round the guest, or leave it and come back. A binding energy is positive where the two attract. The activation energies are the highest saddle over the lone guest on its site, with and without the cost of making the vacancy, and hold at low temperature while few guests are paired. But where a vacancy costs less than the binding energy, most guests on these sites are paired in equilibrium, so the one with equilibrium vacancies counts from the pair, and equals the migration barrier. Clusters aren't allowed for. A guest that prefers another sort of site has to pay that difference too. A removed host atom goes to a reservoir at either of two limits. Each is where the host meets that pure element (body-centred cubic Mo; black P) or, if that comes first, where the other element's vacancies cost nothing. Each method has its own limits, which are named as in r²SCAN. These are outer bounds, which ignore antisites, the host's other compounds and any that the guest would form. A relaxation volume is by how much the defect would swell the crystal at a fixed shape (which the bulk modulus also assumes), and directions are on the conventional cell's three axes.", "known_errors": "Against measurements, the main method's activation energies with equilibrium vacancies, taken at a pure element's chemical potential or midway between the two and not at these records' narrower limits, were 51% off on average (2.25 eV, and at worst 101% too high, for Mo in MoSi₂) for 10 cases in TiC, ZrC, NbC, NiAl, MoSi₂, TiSi₂, CoSi₂ and TiN, and 9 were too high. That misses our mark for the values. The other functionals erred alike. The cell's size and the search's limits explain a part. The rest, which wasn't tested, is probably that real samples are off stoichiometry, and diffuse by clusters of defects or along boundaries. So diffusion in a real film may be many decades faster. The barrier wasn't checked apart from the other terms. In tests, a final mesh 1.6 times as dense moved 9 barriers by 0.01 eV on average (0.4% of their size, and 0.03 eV at most), and 21 vacancies' formation energies by 0.03 eV on average (1.4% of their size, and 0.13 eV at most). Cells of twice the size moved 14 barriers by 0.09 eV on average (3.0% of their size, and 0.39 eV at most), and 12 vacancies' formation energies by 0.07 eV on average (2.3% of their size, and 0.29 eV at most). VASP in our DFT code's place moved 7 barriers by 0.01 eV on average (0.3% of their size, and 0.02 eV at most), and 4 vacancies' formation energies by 0.01 eV on average (0.3% of their size, and 0.02 eV at most). The search can miss a lower path or form. Of 53 routes that a test searched again, twice as hard and with other potentials, 4 ended with a saddle or a resting form over 0.1 eV lower, and 2 with one that much higher, by up to 23% of the barrier. Binding energies are less sure in proportion. The denser mesh moved 7 of them by 0.03 eV on average (9% of their size, and 0.06 eV at most), and the larger cells moved 10 by 0.04 eV (10%, and 0.14 eV at most).", "doubts": ["Some of these results are doubtful; see the notes after them."], "host": {"name": "MoP", "structure": "WC type", "space_group": "P-6m2 (187)", "r²SCAN lattice constants, Å": [3.236, 3.236, 3.181], "r²SCAN bulk modulus, GPa": 233, "supercell": "128 sites, at least 12.73 Å from their images", "formation energy, eV per atom": {"r²SCAN": -0.71, "PBEsol": -0.76, "RPBE": -0.63, "optB86b-vdW": -0.69}, "r²SCAN mean Bader charges, e": {"Mo": 0.81, "P": -0.81}, "r²SCAN chemical potentials, in eV from the pure elements'": {"Mo-rich": {"Mo": 0.0, "P": -1.41}, "P-rich": {"Mo": -1.41, "P": 0.0}}}, "values": {"migration barrier, eV": {"r²SCAN": 4.05, "PBEsol": 4.13, "RPBE": 3.82, "optB86b-vdW": 3.96}, "vacancy's formation energy, eV": {"against pure Mo": {"r²SCAN": 2.31, "PBEsol": 2.41, "RPBE": 2.08, "optB86b-vdW": 2.24}, "Mo-rich": {"r²SCAN": 2.31, "PBEsol": 2.41, "RPBE": 2.08, "optB86b-vdW": 2.24}, "P-rich": {"r²SCAN": 0.9, "PBEsol": 0.88, "RPBE": 0.82, "optB86b-vdW": 0.87}}, "activation energy with equilibrium vacancies, eV": {"Mo-rich": {"r²SCAN": 6.1, "PBEsol": 6.33, "RPBE": 5.65, "optB86b-vdW": 5.99}, "P-rich": {"r²SCAN": 4.69, "PBEsol": 4.81, "RPBE": 4.4, "optB86b-vdW": 4.62}}, "binding energy of the lowest pair, eV": {"r²SCAN": 0.26, "PBEsol": 0.21, "RPBE": 0.24, "optB86b-vdW": 0.21}, "activation energy at a fixed concentration of vacancies, eV": {"r²SCAN": 3.79, "PBEsol": 3.92, "RPBE": 3.58, "optB86b-vdW": 3.75}, "r²SCAN binding energy of a pair 5.6 Å apart, partly with the quicker settings, eV": 0.06, "the path's highest hop that moves the guest": {"in which": "the guest moves 3.0 Å", "its top over the lowest pair, eV": {"r²SCAN": 1.91, "PBEsol": 2.06, "RPBE": 1.85, "optB86b-vdW": 1.99}}, "directions": "That barrier is for travel within the (0 0 1) plane or any equivalent. A vacancy that goes further than 5.8 Å from the guest wasn't tried, and might open more directions at that barrier.", "migration barrier in all three dimensions (an upper bound), eV": {"r²SCAN": 5.44, "PBEsol": 5.7, "RPBE": 5.15, "optB86b-vdW": 5.46}, "agreement": "r²SCAN, PBEsol, RPBE and optB86b-vdW put the migration barrier from 3.82 to 4.13 eV, a spread of 8% of r²SCAN's value."}, "rates": {"about": "Each is log₁₀ of a rate in s⁻¹, as ν exp(−E/kT) with that functional's energy. ν is 4.3 THz, the frequency in a sine-shaped well of the limiting hop's r²SCAN height, length and mass. That leaves out the entropy and the number of equivalent hops, which can add two or more decades, and an error of 0.1 eV is 0.75 decades at 400 °C.", "one pair's passages over the highest saddle": {"100 °C": {"r²SCAN": -42.1, "PBEsol": -43.2, "RPBE": -39.0, "optB86b-vdW": -40.9}, "400 °C": {"r²SCAN": -17.7, "PBEsol": -18.3, "RPBE": -16.0, "optB86b-vdW": -17.1}, "800 °C": {"r²SCAN": -6.4, "PBEsol": -6.8, "RPBE": -5.3, "optB86b-vdW": -6.0}}}, "the lowest form, in r²SCAN": {"form": "The guest is on a site of Mo, 0.12 Å from its centre. Empty site: Mo (3.1 Å from the guest).", "guest's nearest atoms' distances, Å": {"P": [2.6, 2.6, 2.61, 2.61, 2.63, 2.63], "Mo": [3.21, 3.21, 3.23, 3.27, 3.3, 3.34]}, "guest's Bader charge, e": 1.59, "guest's Bader volume, Å³": 12.8, "guest's moment, μB": 0.0, "relaxation volume, Å³": 10.7, "atoms around the guest (x y z from it, Å)": "P 1.62 -1.03 -1.75; P 1.62 -1.03 1.75; P -0.10 1.99 1.68; P -0.10 1.99 -1.68; P -1.80 -0.95 1.67; P -1.80 -0.95 -1.67; Mo -0.11 0.00 3.20; Mo -0.11 0.00 -3.20; Mo 1.53 -2.85 0.00; Mo 1.51 2.90 0.00; Mo -1.75 -2.80 0.00; Mo -1.74 2.85 0.00; Mo -3.38 0.01 0.00"}, "the highest saddle, in r²SCAN": {"on a hop in which": "an atom of Mo moves 3.32 Å", "that atom's nearest atoms' distances, Å": {"P": [2.27, 2.38, 2.41, 2.63, 2.69], "Mo": [2.57]}, "guest's nearest atoms' distances, Å": {"P": [2.61, 2.61, 2.62, 2.62, 2.62, 2.62], "Mo": [3.18, 3.21, 3.26, 3.29, 3.3, 3.34, 3.35]}, "guest's Bader charge, e": 1.59, "guest's Bader volume, Å³": 12.9, "guest's moment, μB": 0.01, "relaxation volume, Å³": 16.8, "atoms around the guest (x y z from it, Å)": "P -0.06 1.99 -1.68; P 1.54 -0.77 1.96; P -1.77 -0.96 -1.67; P -1.79 -0.94 1.66; P -0.07 2.02 1.67; P 1.63 -1.00 -1.79; Mo 2.55 -1.89 0.26; Mo -0.08 0.03 -3.21; Mo -0.18 0.10 3.25; Mo 1.55 2.90 0.00; Mo -1.75 -2.80 -0.01; Mo -1.70 2.87 -0.01; Mo -3.35 0.03 0.00"}, "path": {"about": "Energies here are r²SCAN's with the quicker settings, over form A, which is the lowest with the final ones. These hops can be repeated without end, and each round advances the guest by 2.8 Å along [1 -1 0] on average.", "forms": {"A": {"energy, eV": 0.0, "form": "The guest is on a site of Mo, 0.12 Å from its centre. Empty site: Mo (3.1 Å from the guest)."}, "B": {"energy, eV": 0.31, "form": "The guest is on a site of Mo, 0.01 Å from its centre. Empty site: Mo (5.6 Å from the guest)."}}, "hops": [{"from": "A", "to": "B", "in which": "an atom of Mo moves 3.23 Å", "top, eV": 3.94}, {"from": "B", "to": "A", "in which": "an atom of Mo moves 3.23 Å", "top, eV": 3.94}, {"from": "A", "to": "A", "in which": "an atom of Mo moves 3.32 Å", "top, eV": 3.96}, {"from": "A", "to": "A", "in which": "the guest moves 3.0 Å", "top, eV": 1.9}]}, "notes_on_the_results": {"doubts": ["The final run for another saddle fell 0.09 eV into another electronic or magnetic state, and the atoms weren't relaxed again."]}, "run_times": ["r²SCAN relaxation of the perfect supercell, in our DFT code (128 atoms): 72 s on 16 vCPUs (AMD EPYC).", "r²SCAN single points at the full cutoff, on the fine mesh with a search for lower electronic states, and on the coarse mesh, in our DFT code (128 atoms): 1,116 s on 16 vCPUs (Intel Xeon).", "single points in PBEsol, RPBE, optB86b-vdW, in our DFT code, 2 runs (127 to 128 atoms): 131 to 164 s each on 8 vCPUs (AMD EPYC).", "relaxations of a reference crystal or molecule in each functional, in our DFT code, 8 runs (1 to 8 atoms): 5 to 62 s each on 8 vCPUs (AMD EPYC).", "a search for forms and paths with the learned potential PET-OMat-S 1.0, which only proposes structures (127 atoms): 527 s on 8 vCPUs (AMD EPYC).", "a stretch of the search for the lowest path, which is many r²SCAN relaxations and elastic bands, in our DFT code (127 atoms): 129 s on one H100.", "r²SCAN single points at the full cutoff, on the fine mesh with a search for lower electronic states, and on the coarse mesh, in our DFT code, 7 runs (127 to 128 atoms): 33 to 76 s each on one H100.", "single points in PBEsol, RPBE, optB86b-vdW, in our DFT code, 2 runs (127 to 128 atoms): 10 to 112 s each on one H100.", "a search for single sites' forms with the learned potential PET-OMat-S 1.0, which only proposes structures, 2 runs (127 to 128 atoms): 62 to 412 s each on 4 vCPUs (AMD EPYC).", "r²SCAN relaxations of one site, in our DFT code, 2 runs (127 to 128 atoms): 73 to 83 s each on 8 vCPUs (AMD EPYC, AMD EPYC 9755).", "r²SCAN single points at the full cutoff, on the fine mesh with a search for lower electronic states, and on the coarse mesh, in our DFT code (127 atoms): 407 s on 32 vCPUs (AMD EPYC)."]}